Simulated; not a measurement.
{"formula": "Tl2NiAsF6", "space_group": "P-1", "property": "refractive index and optical absorption", "method": {"name": "r²SCAN+U by independent particles, moved to HSE06's gap, without excitons, local fields, phonons or spin–orbit coupling", "program": "dft", "known_error": "We have no test on magnets, and in our tests on 54 other crystals with direct gaps over 1.2 eV, it missed the refractive index measured below the gap by 3% on average."}, "notes": ["In a magnet one shift for all transitions is crude, and those within an ion's own shell, which colour many such crystals, are missing. If p, d or f levels of Tl form a band edge, spin–orbit coupling mixes them, which can brighten a weak or forbidden transition, though not one that parity forbids, and can shrink the spread between polarisations.", "The onsets share the error of HSE06's gap. In our tests on 44 magnetic insulators of 3d metals, HSE06 missed the measured gap, mostly an edge of absorption, by 0.7 eV on average, and was usually too wide.", "The remaining notes are on the crystal's structure and ground state.", "In our tests on five chlorides and bromides, the gap in r²SCAN with a U was up to 1.5 eV too narrow. We have tested no fluoride, whose gap may be several eV too narrow.", "r²SCAN+U can choose the wrong magnetic order, or give one to a crystal that really has none."], "values": {"refractive_index_at_long_wavelengths": 1.93, "electronic_permittivity": 3.73, "refractive_index_at_589_nm": 2.09, "refractive_index_at_589_nm_by_polarisation": {"at 49° from a": 1.93, "at 25° from b": 2.01, "at 40° from c": 2.3}, "birefringence_at_long_wavelengths": 0.141, "birefringence_at_589_nm": 0.368, "abbe_number": null, "onset_of_direct_absorption_at_1_per_μm_eV": 2.2, "onset_above_band_gap_eV": 0.25, "onset_of_direct_absorption_at_10_per_μm_eV": 2.25, "direct_absorption_at_589_nm_per_μm": 0, "efficiency_of_an_ideal_solar_cell_0.5_μm_thick_by_direct_absorption_percent": 4.8}, "structure": {"cell": {"a": 5.177, "b": 5.636, "c": 6.231, "alpha": 69.73, "beta": 75.41, "gamma": 91.15}, "sites": [["Tl", "2i", 0.2389, 0.7377, 0.5215], ["Ni", "1a", 0, 0, 0], ["As", "1e", 0.5, 0.5, 0], ["F", "2i", 0.1697, 0.6707, 0.0892], ["F", "2i", 0.23, 0.1196, 0.6688], ["F", "2i", 0.2636, 0.1639, 0.1182]], "relaxed_in": "r²SCAN+U (U = 2.4 eV on Ni)", "starting_structure": "a calculated one from the Alexandria database"}, "ground_state": {"method": "r²SCAN+U", "program": "dft", "energy_above_hull_meV_per_atom": 171, "magnetic_order": "antiferromagnetic"}, "notes_on_the_results": {"notes": ["Every transition is moved up by 0.74 eV, which makes the least direct gap 2.20 eV, as in HSE06. The band gap in HSE06 is 1.95 eV, and without phonons nothing is absorbed between the two.", "The transition across r²SCAN+U's least direct gap is weak: its Kane energy 2|p|²/m is 0.09 eV, as a mean over polarisations. No transition at that point up to 3.0 eV higher has a mean Kane energy of 1 eV. But absorption is strong just above that gap, so the transition across the least direct gap doesn't describe the edge.", "Some polarisation reaches 1 per μm at 2.20 eV, and each has done so by 3.34 eV. But they don't all reach it at once until 3.57 eV.", "Up to 9 eV, the mean ε₂, smoothed by 0.1 eV, has peaks of 1.4 at 3.8 eV, 1.4 at 4.4 eV and 4.1 at 7.3 eV.", "The mean index doesn't rise from 656 nm to 486, where it is 2.02 and 1.99, so it has no Abbe number.", "Sunlight (AM1.5G) offers 15.7 mA/cm² above the band gap of 1.95 eV, of which a film 500 nm thick on a mirror, with no reflection at its front, absorbs 3.3 by direct transitions. With only the radiative loss of a perfect absorber with that gap, a film's efficiency would be 4.8%."]}, "run_times": {"this_property": ["HSE06 single point with band energies (20 atoms, 24 k-points, bands at 5 k-points, spin-polarised): 60 s on 16 vCPUs (Intel Xeon).", "r²SCAN+U single point with independent-particle optics (20 atoms, 140 k-points, 178 bands, k·p interpolation between the k-points, spin-polarised): 82 s on 16 vCPUs (AMD EPYC).", "r²SCAN+U single point with independent-particle optics (20 atoms, 140 k-points, 1 k-point for the optics, 37 empty bands, spin-polarised): 82 s on 16 vCPUs (Intel Xeon).", "Together these used 60 vCPU-minutes."]}}